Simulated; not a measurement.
{"formula": "BN", "space_group": "P6_3/mmc", "property": "point defect", "of": {"defect": "As on B's site"}, "method": {"name": "HSE06 supercell at one k-point, with the atoms relaxed from where r²SCAN+rVV10 left them after a search in PBEsol, and corrected for its size", "program": "VASP 6.6.1, with our DFT code for the band gap and the permittivities, and pydefect 0.10.1 for the correction", "known_error": "This sort of defect wasn't checked systematically, but donors' levels deeper than 0.1 eV were 0.3 eV from measured ones on average, and anion vacancies' 0.5 eV; those tests had no relaxation in the hybrid. This method failed a later check on impurities of many sorts, though it would have passed without the cases in Ge. It missed 11 of 52 measured levels, and we allowed at most a fifth. With each missed one put at a band edge, it was off by 17% of the gap on average, and a guess of mid-gap by 24%. That leaves out 54 more, which it hadn't settled or hadn't been run for. Of the 33 in hosts other than Ge it missed 2, and was off by 9%, against that guess's 24%."}, "notes": ["Charges from +2 to −2 were calculated, in a supercell of 96 atoms whose images lie 9.9 Å apart. There, at one mean-value k-point, away from Γ, VASP relaxed 14 defect structures with PBEsol, and then, with r²SCAN+rVV10, the best at each charge that the defect held. A relaxation stops, often at its first step in the second functional, once it is predicted to gain under 4 meV more in the first or 8 meV in the second, and that gain is counted. One that runs out of steps may have up to 50 meV left. The size correction (after Kumagai and Oba) uses a static permittivity of 3.2 to 6.3 by axis.", "Only the nearest neighbours are listed, so longer bonds may be left out.", "The remaining notes are on the crystal's structure and ground state.", "The gap in r²SCAN+rVV10 is typically 20 to 30% too narrow, by our tests."], "caution": "Some of these results are doubtful; see the notes after them.", "structure": {"cell": {"a": 2.501, "c": 6.526}, "sites": [["B", "2c", "1/3", "2/3", 0.25], ["N", "2d", "1/3", "2/3", 0.75]], "relaxed_in": "r²SCAN+rVV10", "starting_structure": "a measured one from the Crystallography Open Database"}, "values": {"stable_charges": null, "transition_levels": null}, "ground_state": {"method": "r²SCAN+rVV10", "program": "our DFT code", "energy_above_hull_meV_per_atom": 0, "magnetic_order": "none"}, "notes_on_the_results": {"notes": ["The defect's levels aren't settled, since at a charge of −2 the whole cell rearranged. Started from the same rearrangement, the perfect supercell gains nothing that matters in PBEsol, so the rearrangement is the defect's own, and reaches too far for this cell. The study goes on without counting those runs of the defect, so none of the numbers below is settled. That leaves no calculated state at a charge of −2, though one there may be stable. It may lie far lower, so any formation energy below may be far too high, and any charge beyond those that were calculated is a guess.", "VASP then relaxed the perfect cell and five of the defect's structures in HSE06, on the same lattice but without dispersion forces. The perfect cell's atoms hardly moved. The valence-band top is the perfect cell's highest level, moved by r²SCAN's step from its k-point to the true top, and the gap of 5.5 eV is HSE06's by our DFT code.", "As the Fermi level rises through the gap, the defect's charge goes from +2 to +1, then 0, then −1. (+2/+1) lies 0.61 eV above the valence-band top and 4.91 eV below the conduction-band bottom. (+1/0) lies 0.85 eV above the valence-band top and 4.66 eV below the conduction-band bottom. (0/−1) lies 5.49 eV above the valence-band top and 0.03 eV below the conduction-band bottom.", "Counting from the valence-band top, the study from r²SCAN+rVV10's energies, in the same gap, has (+2/+1) at 0.43 eV; (+1/0) at 0.87 eV; (0/−1) at 5.38 eV.", "At a charge of +2, it has 4 N at 1.71 to 1.98 Å, where B had 3 N at 1.44 Å, and lies 0.8 Å off the site. At a charge of +1, with one unpaired electron and 64% of the atoms' spin on one As and two N, it has 3 N at 1.75 Å, where B had 3 N at 1.44 Å, and lies 0.7 Å off the site. At a charge of 0, it has 3 N at 1.81 Å, where B had 3 N at 1.44 Å, and lies 0.7 Å off the site. At a charge of −1, with one unpaired electron, it has 3 N at 1.83 to 1.88 Å, where B had 3 N at 1.44 Å, and lies 0.8 Å off the site.", "The defect's own relaxation in HSE06 gained 0.02 eV at +2, 0.02 eV at +1, 0.01 eV at 0 and 0.02 eV at −1.", "At a charge of +1 the defect can capture an electron from the conduction-band bottom, which frees 4.66 eV. Its luminescence isn't settled, since its levels aren't, so these numbers are only for information. The atoms then move, by 2.0 amu^½ Å in mass-weighted distance, and give 0.84 eV to phonons, so the emission peaks at 3.82 eV. Of that relaxation, 0.13 eV is the correction for the cell's size, mostly for the ions' polarisation beyond it. The motion and its forces are only those within the cell. By the forces that set off that motion, the phonons' mean energy is 93 meV, and so the Huang–Rhys factor is 9.0. That makes the band 0.66 eV wide at half its height in the cold, and 0.68 eV at 300 K. The two states' parabolas cross 4.3 eV up, which is the classical barrier to capture without light. Any error in HSE06's gap passes into these energies.", "At a charge of −2 at least one starting structure didn't settle, or rearranged the whole cell, and is left out.", "These further numbers aren't settled. A state at a charge of −2 isn't counted, since the whole cell rearranged before the hybrid's own relaxation. If it is counted, then by HSE06's own states, at +2, +1, 0, −1 and −2, the uncounted state at a charge of −2 misses being stable by 0.39 eV.", "No functional gave this defect settled charges or levels, so there are none to compare. The defect wasn't calculated in DD-RSH-CAM.", "Across a series of dopants on B's site in this crystal, r²SCAN+rVV10, HSE06 and DD-RSH-CAM mostly agree on the trend of the levels that all three give as values. Among 12 dopants, 66 pairs of those levels have the same charges and lie at least 5% of the gap apart in some functional, and all three put 54 of these pairs in the same order. That leaves out any level that one of them doesn't settle, on which they may agree less. On whether a dopant can turn positive, negative, both or neither anywhere in the gap, they agree for 9 of the 9 whose stable charges all three give."]}, "run_times": {"this_property": ["Our DFT code, r²SCAN single point, 2 runs (4 atoms): 3 s (324 k-points) and 7 s (1,350 k-points) on 4 vCPUs.", "Our DFT code, r²SCAN single point with band energies, 4 runs (4 atoms): from 2 s (720 k-points, bands at 4 k-points) to 4 s (324 k-points, bands at 140 k-points) on 4 vCPUs, summing to 12 s.", "Our DFT code, HSE06 single point with band energies (4 atoms, 192 k-points, bands at 6 k-points): 12 s on 16 vCPUs (AMD EPYC).", "Our DFT code, r²SCAN DFPT Γ-point phonons, permittivity and Born charges with their ground state (4 atoms, 324 k-points, further k-points of its own for the field's response): 8 s on 4 vCPUs (Intel Xeon 6975P-C).", "pydefect, finite-size charge corrections, 20 runs: 2 s each on 4 vCPUs, summing to 40 s.", "Its runs, timed or not, include those on the perfect crystal, and the semilocal search for the defect's structures."]}}